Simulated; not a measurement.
{"formula": "WO3", "space_group": "Pm-3m", "property": "vacancy", "of": {"defect": "W vacancy", "charge": 0}, "method": {"name": "r²SCAN supercell, relaxed in a fixed cell", "program": "dft", "known_error": "In 25 pure metals the vacancy's energy was 0.3 eV from the measured one on average and up to 1.1 eV off, and five vacancies other than O's in compounds with a gap were 0.2 to 1.1 eV too low; no alloy or metallic compound was checked, and of magnetic compounds only two oxides, whose O vacancies were 0.3 and 0.9 eV too high."}, "notes": ["Only the neutral defect was calculated, though in a crystal with a gap a charged one may cost less.", "The values leave out spin–orbit coupling.", "The remaining notes are on the crystal's structure and ground state.", "With spin–orbit coupling a gap in r²SCAN is usually too narrow, so it needn't be nearer the real one than the gap without."], "caution": "The crystal's structure or ground state is in some doubt; see the notes after the results.", "values": {"formation_energy_with_its_atom_put_in_its_element_eV": null, "element_as": null, "change_of_net_moment_muB": null}, "structure": {"cell": {"a": 3.796}, "sites": [["W", "1a", 0, 0, 0], ["O", "3d", 0.5, 0, 0]], "relaxed_in": "r²SCAN", "starting_structure": "a calculated one from the Materials Project"}, "ground_state": {"method": "r²SCAN", "program": "dft", "energy_above_hull_meV_per_atom": 45, "magnetic_order": "none"}, "notes_on_the_results": {"notes": ["Its energy isn't settled. The crystal itself has a lower form, into which the defect lets it relax. With the atom put back, the supercell of 64 atoms relaxes to 30 meV per atom under the crystal, or 1.91 eV in all. There O has moved furthest, by 0.29 Å, and to within 0.1 Å the space group is Aem2. In a supercell of 64 atoms that repeats every 10.7 Å, the calculation gave 13.80 eV for the vacancy, against bcc W (space group Im-3m). The vacancy is set against the supercell relaxed without it, which lies 1.91 eV under the undistorted crystal. A lone vacancy's energy in this crystal may be very different, so nothing here counts as a value. A learned potential (PET-OMat) finds the crystal itself ready to distort, as DFT does, so DFT started from the undistorted crystal. There was no general search for other minima, and one may be lower. Four further starting structures for DFT had a new bond or two between the vacancy's anions. One of those gave the lowest form. Its lead over the other forms may include the crystal's own gain.", "The remaining notes are on the crystal's structure and ground state.", "The crystal lies 45 meV per atom above another structure of this formula, a measured one (COD 2106293) in space group P-1.", "At its size, the gap in r²SCAN is typically 20 to 40% too narrow, by our tests, and can be under half the real one."]}, "run_times": {"this_property": ["The learned potential PET-OMat, relaxations of a supercell with a vacancy (63 atoms, 1 defect position): 41 s on 16 vCPUs (Intel Xeon).", "r²SCAN relaxation in a fixed cell, 12 runs (16 k-points): from 22 s (63 atoms, 10 steps) to 3.0 min (63 atoms, 30 steps) on 16 vCPUs (AMD EPYC), summing to 15 min.", "r²SCAN single point, 18 runs: from 14 s (63 atoms, 16 k-points, spin-polarised) to 2.6 min (63 atoms, 4×4×4 k-mesh, spin-polarised) on 16 vCPUs (AMD EPYC), summing to 13 min.", "r²SCAN single point (4 atoms, 1,024 k-points): 4 s on 4 vCPUs (AMD EPYC).", "Together these used 7.7 vCPU-hours.", "Its runs, timed or not, include those on the perfect crystal, but not any shared ones behind its element's energy."]}}